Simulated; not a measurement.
{"formula": "BaSr6Mg6", "space_group": "Immm", "property": "electric field gradients and quadrupole couplings", "method": {"name": "r²SCAN", "program": "dft", "known_error": "In our tests on 74 crystals, 83 quadrupole couplings of various elements lay typically 10% from the measured ones, and within 25% four times in five, though small ones can be far off."}, "notes": ["The gradients are for atoms at rest. Vzz is the tensor's principal value of largest size. A coupling is the size of eQVzz/h, for the isotope's tabulated quadrupole moment Q (Stone, IAEA, INDC(NDS)-0833, 2021). A site's number counts its element's sites in the structure's order."], "caution": "Some of these results are doubtful; see the notes after them.", "structure": {"cell": {"a": 6.922, "b": 12.209, "c": 12.292}, "sites": [["Ba", "2a", 0, 0, 0], ["Sr", "4g", 0, 0.3449, 0], ["Sr", "4h", 0, 0.3188, 0.5], ["Sr", "4i", 0, 0, 0.3332], ["Mg", "4j", 0.5, 0, 0.2329], ["Mg", "8k", 0.25, 0.25, 0.25]], "relaxed_in": "r²SCAN", "starting_structure": "a calculated one from the Alexandria database"}, "values": {"sites": {"Ba": {"Vzz_1e21_V_per_m2": 1.48, "asymmetry": 0.44, "isotope": "137Ba", "quadrupole_coupling_size_MHz": 8.47, "highest_NQR_line_MHz": 4.37}, "Sr1": {"Vzz_1e21_V_per_m2": -4.24, "asymmetry": 0.92, "isotope": "87Sr", "quadrupole_coupling_size_MHz": 31.3, "highest_NQR_line_MHz": 4.83}, "Sr2": {"Vzz_1e21_V_per_m2": 4.56, "asymmetry": 0.56, "isotope": "87Sr", "quadrupole_coupling_size_MHz": 33.7, "highest_NQR_line_MHz": 5.46}, "Sr3": {"Vzz_1e21_V_per_m2": 4.8, "asymmetry": 0.18, "isotope": "87Sr", "quadrupole_coupling_size_MHz": 35.4, "highest_NQR_line_MHz": 5.89}, "Mg1": {"Vzz_1e21_V_per_m2": -0.15, "asymmetry": 0.51, "Vzz_axis": "along a", "isotope": "25Mg", "quadrupole_coupling_size_MHz": 0.698, "highest_NQR_line_MHz": 0.2}, "Mg2": {"Vzz_1e21_V_per_m2": 0.24, "asymmetry": 0.38, "Vzz_axis": "at 74° to its shortest bond (to Mg)", "isotope": "25Mg", "quadrupole_coupling_size_MHz": 1.16, "highest_NQR_line_MHz": 0.339}}}, "ground_state": {"method": "r²SCAN", "program": "dft", "energy_above_hull_meV_per_atom": 90, "magnetic_order": "none"}, "notes_on_the_results": {"notes": ["At Mg1, a coarser mesh of k-points changes the gradient by 6%.", "At Mg2, a coarser mesh of k-points changes the gradient by 9%.", "At Ba, Sr1, Sr2 and Sr3, a coarser mesh of k-points may change the gradient by up to a quarter, or by 0.04 × 10²¹ V/m² where it is small.", "Where the asymmetry is near 1, Vzz's sign and axis say little."]}, "run_times": {"this_property": ["r²SCAN single point with electric field gradients, 2 runs (13 atoms): 12 s (160 k-points) and 16 s (360 k-points) on 16 vCPUs (AMD EPYC)."]}}